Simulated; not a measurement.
{"formula": "MoTeSe", "space_group": "R3m", "property": "Pockels effect", "method": {"name": "r²SCAN perturbation theory for χ⁽²⁾, the Raman tensors and the Born charges, and r²SCAN+rVV10 finite displacements for the vibrations at Γ, in a clamped cell at 0 K and at low optical frequency", "program": "The DFT code, with our own scripts for combining those by Veithen, Gonze and Ghosez's formula", "known_error": "In our tests on three crystals whose gaps in r²SCAN are under 1.5 eV, CdSe's r was 0.9 times the measured one, GaAs's 1.4 times, and CuCl's had the wrong sign."}, "notes": ["r is in Voigt's notation, with x along a and z along c. Symmetry gives the entries that aren't listed, and all change sign in the inverted crystal.", "Each largest value is over all polarisations of the light and directions of the field. The field's sense, which isn't given, is the one that makes r positive, and its parts' signs follow that.", "A field E changes the refractive index n by −n³rE/2.", "The values leave out spin–orbit coupling.", "The remaining notes are on the crystal's structure and ground state.", "Without spin–orbit coupling, a narrow gap in r²SCAN+rVV10 of a compound of Sb, Te, Hg or Tl can be too wide as well as too narrow."], "structure": {"cell": {"a": 3.426, "c": 20.419}, "sites": [["Mo", "3a", 0, 0, 0], ["Te", "3a", 0, 0, 0.2426], ["Se", "3a", 0, 0, 0.4117]], "relaxed_in": "r²SCAN+rVV10", "starting_structure": "a calculated one from the Open Quantum Materials Database"}, "values": {"largest_r_pm_per_V": 8.0, "largest_n3r_pm_per_V": 178, "largest_n3r_over_the_permittivity_along_the_field_pm_per_V": 22.0, "of_the_largest_r": {"light_polarised": "along c", "field": "along c", "electrons_part_pm_per_V": 7.18, "ions_part_pm_per_V": 0.82, "clamped_permittivity_along_the_field": 8.08, "vibrations_that_give_most": [{"frequency_cm-1": 206, "part_pm_per_V": 0.8, "kinetic_energy": "51% on Te and 43% on Se"}]}, "r_pm_per_V": {"r33": 8.0, "r51": 0.37, "r13": 0.25, "r22": -0.07}, "electrons_parts_pm_per_V": {"r33": 7.18, "r51": 0.23, "r13": 0.1, "r22": -0.16}, "ions_parts_pm_per_V": {"r33": 0.82, "r51": 0.14, "r13": 0.15, "r22": 0.09}, "refractive_indices_for_light_polarised": {"across c": 4.226, "along c": 2.812}}, "ground_state": {"method": "r²SCAN+rVV10", "program": "dft", "energy_above_hull_meV_per_atom": 27, "magnetic_order": "none"}, "notes_on_the_results": {"notes": ["The electrons' response keeps r²SCAN's own gap, which is about 1.0 eV on its k-mesh, though a mesh can miss the band edges. The cell is clamped, as above its acoustic resonances, so the part that a piezoelectric strain adds is left out.", "The product n³r is largest for about the same light and field as r.", "The ratio of n³r to the clamped permittivity along the field is largest for about the same light and field as r."]}, "run_times": {"this_property": ["r²SCAN DFPT Raman tensors and χ⁽²⁾ with their ground state (3 atoms, 7×7×7 k-mesh, 10×10×10 k-mesh for the density and further k-points of its own for the field's response): 2.2 min on 16 vCPUs (Intel Xeon).", "r²SCAN+rVV10 finite-difference Γ-point phonons with their ground state (3 atoms, 432 k-points): 16 s on 16 vCPUs (Intel Xeon).", "r²SCAN DFPT permittivity and Born charges with their ground state (3 atoms, 432 k-points, further k-points of its own for the field's response): 39 s on 4 vCPUs (Intel Xeon).", "Together these used 43 vCPU-minutes."]}}